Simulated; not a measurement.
{"formula": "Mg2RhTe", "space_group": "Cmcm", "property": "relaxed structure and formation energy", "method": {"name": "r²SCAN", "program": "dft", "known_error": "On compounds other than oxides and halides in our tests, it missed measured formation enthalpies by 0.06 eV per atom and volumes by 1.6% on average. Its competing phases and elements may have used any of our builds. Put on one zero, their energies agreed within 0.13 meV per atom in nine of ten, but about one magnetic run in fifty ended in another state."}, "notes": ["A learned potential took the relaxation's first steps, and DFT finished it. No distortion of lower symmetry was looked for, except any that an order of spins or orbitals brings, so the crystal may be unstable against one.", "The values with spin–orbit coupling rest on a further run, with no atom moved. All the others leave it out.", "The hull is built from a list of measured and predicted phases of these elements, in the same method. Most of those were relaxed by a learned potential and then loosely by DFT, which in a few left the potential's cell as it was.", "In our tests the cohesive energies of 22 transition metals missed by 0.4 eV per atom on average, and a compound carries its elements' errors in proportion.", "The states at the Fermi level are averaged over about 0.1 eV.", "A label such as Mg1 counts that element's sites, in the structure's order.", "The formation energy is relative to hcp Mg, fcc Rh and trigonal Te.", "Our list of phases has no other structure of this formula, so none was compared."], "values": {"formation_energy_eV_per_atom": -0.642, "energy_above_hull_meV_per_atom": 122, "cohesive_energy_eV_per_atom": 3.42, "band_gap_eV": 0.0, "states_at_fermi_level_per_eV_per_atom": 0.26, "unenhanced_sommerfeld_coefficient_mJ_per_K2_per_mol_of_atoms": 0.62, "density_g_per_cm3": 5.42, "volume_Å3_per_atom": 21.38, "magnetic_order": "none", "formation_energy_with_spin_orbit_eV_per_atom": -0.634, "band_gap_with_spin_orbit_eV": 0.0, "states_at_fermi_level_with_spin_orbit_per_eV_per_atom": 0.26, "dimensions_of_bonding": 3, "is_polar": false, "nearest_neighbours_Å": {"Rh–Te": 2.66, "Mg–Rh": 2.68}, "neighbours": {"Mg1": "2 Rh at 2.68 Å, 4 Te (2 at 2.94 and 2 at 3.04 Å) and 2 Mg at 3.17 Å", "Mg2": "4 Rh at 2.71 Å, 4 Mg (2 at 3.04 and 2 at 3.17 Å) and 2 Te at 3.10 Å", "Rh": "2 Te at 2.66 Å, 6 Mg (2 at 2.68 and 4 at 2.71 Å) and 2 Rh at 3.03 Å", "Te": "2 Rh at 2.66 Å (70° apart) and 6 Mg (2 at 2.94, 2 at 3.04 and 2 at 3.10 Å)"}, "lowest_mixture_of_other_formulas": [{"formula": "MgRh", "space_group": "Pm-3m", "share_of_atoms": 0.5, "formation_energy_eV_per_atom": -0.467, "structure_is_from": "the Materials Project"}, {"formula": "MgTe", "space_group": "P6_3mc", "share_of_atoms": 0.5, "formation_energy_eV_per_atom": -1.061, "structure_is_from": "the Materials Project"}], "energy_above_that_mixture_meV_per_atom": 122}, "structure": {"cell": {"a": 4.48, "b": 12.578, "c": 6.07}, "sites": [["Mg", "4c", 0, 0.1756, 0.25], ["Mg", "4c", 0, 0.4974, 0.25], ["Rh", "4a", 0, 0, 0], ["Te", "4c", 0, 0.8265, 0.25]], "relaxed_in": "r²SCAN", "before_relaxation": {"source": "a calculated one from the Alexandria database", "space_group": "Cmcm", "cell": {"a": 4.513, "b": 12.62, "c": 6.115}, "sites": [["Mg", "4c", 0, 0.1767, 0.25], ["Mg", "4c", 0, 0.5008, 0.25], ["Rh", "4a", 0, 0, 0], ["Te", "4c", 0, 0.8258, 0.25]]}}, "notes_on_the_results": {"notes": ["Through its 4 Te, Mg1 shares edges with 5 Mg, and corners with 10 Mg (Mg–Te–Mg 90 to 179°). Through its 2 Te, Mg2 shares an edge with 1 Mg, and corners with 8 Mg (Mg–Te–Mg 90 to 176°). That count leaves out Rh.", "No lower state came from starting with parallel or opposed spins.", "Its electrons could fill whole bands, but these overlap the next by at least 1.99 eV."]}, "run_times": {"relaxation_and_ground_state": ["The learned potential PET-MAD, first guess at the structure, which DFT may not use (8 atoms): 11 s on 4 vCPUs (AMD EPYC).", "r²SCAN single point, 6 runs (8 atoms): from 8 s (192 k-points, light settings) to 23 s (540 k-points) on 4 vCPUs (Intel Xeon), summing to 93 s.", "r²SCAN single point, 4 runs (16 atoms, 96 k-points, spin-polarised, light settings): 7 to 10 s each on 16 vCPUs, summing to 33 s.", "r²SCAN relaxation (8 atoms, 216 k-points, 6 steps): 6 s on 16 vCPUs (AMD EPYC).", "r²SCAN single point with band energies (8 atoms, 320 k-points, bands at 220 k-points): 5 s on 16 vCPUs (AMD EPYC).", "r²SCAN single point with density of states (8 atoms, 144 k-points, 1,152-point k-mesh for the density of states): 6 s on 16 vCPUs (AMD EPYC).", "r²SCAN+SOC single point with density of states (8 atoms, 144 k-points, 1,152-point k-mesh for the density of states): 22 s on 16 vCPUs (Intel Xeon).", "Together these used 26 vCPU-minutes."]}}